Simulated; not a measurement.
{"formula": "Ag4BiF7", "space_group": "C2/m", "property": "phonon spectrum", "method": {"name": "harmonic phonons by finite displacements in r²SCAN+rVV10", "program": "Our DFT code for the forces and phonopy 4.13 for the interpolation, with our own scripts for the force constants and sums", "known_error": "In our tests of r²SCAN, 11 of 136 crystals with a measured structure had an imaginary mode, and in 7 crystals whose lowest mode was at 20i to 73i cm⁻¹, VASP's lay within 9 cm⁻¹ of it."}, "notes": ["The force constants are from frozen waves at 6 distinct wavevectors, on a superlattice that is at least 8 Å across.", "The LO–TO splitting is from Born charges and ε∞ found by perturbation theory in our DFT code with r²SCAN.", "The optical frequencies at Γ are without the shift of the longitudinal modes.", "The zone's boundary is listed only where a wave doubles the cell.", "The dispersion's lines are in the reciprocal axes of the conventional cell, and run from Γ up to the wave that doubles the primitive cell. A point with * is interpolated, which is least sure for the lowest branches, and can make a real mode imaginary. At ζ = 0 the longitudinal modes have their shift for that direction. On a superlattice under 10 Å across, a low mode with * can be off by half or more, as one was in our test of HfVGe.", "A negative frequency is an imaginary one.", "Wavevectors q are in the reciprocal axes of the conventional cell.", "The vibrations are calculated without spin–orbit coupling, which can shift them with such heavy atoms.", "The remaining notes are on the crystal's structure and ground state.", "r²SCAN+rVV10 puts Cu's and Ag's filled d levels too high, so such a compound's gap is typically 1 to 2 eV too narrow, and can close."], "caution": "Some of these results are doubtful; see the notes after them.", "values": {"has_imaginary_modes": true, "most_imaginary_frequency_cm-1": -149, "most_imaginary_at": "Γ", "highest_frequency_cm-1": 583, "optical_frequencies_at_gamma_cm-1": [-149, -119, -119, -104, -44, -23, -21, -5, 41, 47, 59, 61, 63, 75, 76, 92, 103, 113, 117, 162, 166, 183, 185, 201, 282, 285, 290, 292, 311, 339, 350, 384, 440], "highest_longitudinal_frequency_at_gamma_cm-1": 467, "frequencies_at_zone_boundary_cm-1": {"q = (1, 0, 0)": [-149, -123, -120, -100, -46, -25, -21, -3, 24, 29, 31, 50, 55, 55, 58, 62, 64, 73, 80, 100, 105, 147, 155, 166, 182, 186, 214, 267, 292, 307, 311, 318, 350, 384, 389, 443], "q = (1, 0, 1/2)": [-148, -135, -122, -94, -40, -20, -16, 27, 35, 35, 38, 44, 44, 53, 64, 74, 82, 85, 97, 100, 110, 149, 152, 176, 178, 179, 196, 269, 278, 300, 304, 349, 349, 370, 395, 434], "q = (0, 0, 1/2)": [-147, -132, -121, -102, -30, -26, -15, 5, 35, 37, 43, 46, 47, 50, 65, 69, 89, 90, 99, 112, 119, 122, 151, 175, 176, 187, 196, 271, 300, 303, 304, 312, 349, 376, 397, 434], "q = (1/2, 1/2, 0)": [-132, -108, -102, -44, -32, -18, 34, 35, 37, 43, 60, 61, 62, 83, 91, 100, 105, 112, 116, 140, 150, 155, 161, 176, 177, 201, 224, 252, 286, 305, 305, 312, 353, 383, 423, 583], "q = (1/2, 1/2, 1/2)": [-131, -112, -102, -71, -24, 23, 30, 37, 47, 54, 54, 55, 83, 85, 86, 98, 101, 106, 114, 139, 145, 148, 162, 169, 174, 186, 229, 260, 282, 283, 312, 330, 354, 398, 415, 580]}, "dispersion_cm-1": {"(ζ, 0, 0)": {"ζ = 0": [-149, -119, -118, -104, -45, -23, -7, -5, 0, 0, 0, 43, 47, 59, 61, 63, 75, 76, 91, 103, 115, 117, 162, 182, 183, 185, 201, 285, 288, 292, 311, 323, 350, 384, 395, 440], "ζ = 1/2*": [-149, -121, -119, -102, -46, -21, -16, -4, 15, 19, 31, 38, 50, 55, 60, 64, 70, 76, 89, 96, 111, 132, 160, 174, 183, 185, 208, 273, 292, 300, 311, 321, 350, 384, 392, 441], "ζ = 1": [-149, -123, -120, -100, -46, -25, -21, -3, 24, 29, 31, 50, 55, 55, 58, 62, 64, 73, 80, 100, 105, 147, 155, 166, 182, 186, 214, 267, 292, 307, 311, 318, 350, 384, 389, 443]}, "(0, ζ, 0)": {"ζ = 0": [-149, -119, -114, -104, -44, -23, -21, -5, 0, 0, 0, 41, 47, 59, 61, 63, 75, 76, 91, 103, 113, 117, 162, 166, 185, 198, 201, 282, 285, 290, 302, 311, 339, 384, 440, 467], "ζ = 1/2*": [-133, -108, -99, -61, -34, 30, 35, 36, 41, 52, 53, 58, 70, 80, 91, 100, 103, 111, 118, 141, 151, 155, 159, 176, 183, 197, 226, 253, 285, 301, 306, 316, 351, 383, 423, 583], "ζ = 1": [-149, -123, -120, -100, -46, -25, -21, -3, 24, 29, 31, 50, 55, 55, 58, 62, 64, 73, 80, 100, 105, 147, 155, 166, 182, 186, 214, 267, 292, 307, 311, 318, 350, 384, 389, 443]}, "(0, 0, ζ)": {"ζ = 0": [-148, -119, -119, -104, -45, -23, -5, 0, 0, 0, 19, 47, 53, 59, 63, 75, 76, 91, 92, 111, 117, 117, 162, 183, 185, 198, 201, 283, 285, 292, 311, 337, 350, 363, 384, 440], "ζ = 1/4*": [-146, -125, -120, -104, -39, -20, 6, 15, 20, 27, 37, 48, 57, 59, 61, 65, 80, 90, 98, 113, 116, 130, 153, 178, 178, 192, 197, 276, 289, 295, 308, 328, 349, 368, 393, 438], "ζ = 1/2": [-147, -132, -121, -102, -30, -26, -15, 5, 35, 37, 43, 46, 47, 50, 65, 69, 89, 90, 99, 112, 119, 122, 151, 175, 176, 187, 196, 271, 300, 303, 304, 312, 349, 376, 397, 434]}}, "density_of_states": {"bin_width_cm-1": 40, "percent_of_modes": [9, 17, 14, 8, 9, 2, 3, 9, 4, 3, 3, 1, 0, 0, 1], "percent_imaginary": 15.0}, "mean_frequency_cm-1": null, "zero_point_energy_meV_per_atom": null, "vibrational_entropy_J_per_K_mol_atoms": null, "isochoric_heat_capacity_J_per_K_mol_atoms": null}, "structure": {"cell": {"a": 15.669, "b": 4.375, "c": 5.393, "beta": 99.38}, "sites": [["Ag", "4i", 0.2777, 0, 0.7978], ["Ag", "4i", 0.4029, 0, 0.4409], ["Bi", "2a", 0, 0, 0], ["F", "2b", 0, 0.5, 0], ["F", "4i", 0.0744, 0, 0.3921], ["F", "4i", 0.1284, 0, 0.876], ["F", "4i", 0.2583, 0, 0.2937]], "relaxed_in": "r²SCAN+rVV10", "starting_structure": "a calculated one from the Alexandria database"}, "ground_state": {"method": "r²SCAN+rVV10", "program": "our DFT code", "energy_above_hull_meV_per_atom": 152, "magnetic_order": "none"}, "notes_on_the_results": {"notes": ["There are imaginary modes at 6 of the 6 wavevectors that were calculated. The lowest calculated mode is 149i cm⁻¹ at Γ. It has 95% of its kinetic energy on F, and moves the atoms mostly along c. F moves furthest. So the crystal would distort at 0 K, unless zero-point motion prevents it. Heat can make such a structure stable, which harmonic phonons can't show.", "The sums over the modes don't count as values, since they need every mode to be real. With every imaginary mode, which is 15.0% of all, taken as a real one of the same size, the sums over the zone give a mean frequency of 160 cm⁻¹, a zero-point energy of 29.8 meV per atom, and at 298 K an entropy of 40.5 and a heat capacity of 23.2 J/(K·mol of atoms). The lowest gap in the spectrum runs from 229 to 252 cm⁻¹.", "The remaining notes are on the crystal's structure and ground state.", "The crystal's relaxation moved far from the starting structure.", "The crystal's strongest bonds, judged by their lengths, formed layers before its relaxation, and now form a three-dimensional network."]}, "run_times": {"this_property": ["Our DFT code, r²SCAN+rVV10 single point (12 atoms, 160 k-points): 29 s on 4 vCPUs (Intel Xeon).", "Our DFT code, r²SCAN+rVV10 single point, 106 runs: from 14 s (12 atoms, 160 k-points) to 81 s (24 atoms, 80 k-points) on 16 vCPUs, summing to 72 min.", "Our DFT code, r²SCAN DFPT permittivity and Born charges with their ground state (12 atoms, 100 k-points, further k-points of its own for the field's response): 28 s on 16 vCPUs (AMD EPYC).", "phonopy, phonon spectrum and thermal properties from given force constants (12 atoms): 5 s on 4 vCPUs (AMD EPYC).", "phonopy, phonon density of states from given force constants (12 atoms): 3 s on 4 vCPUs (AMD EPYC).", "phonopy, phonon dispersion from given force constants (12 atoms): 2 s on 4 vCPUs (AMD EPYC).", "Together these used 19 vCPU-hours."]}}